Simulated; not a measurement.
{"formula": "HoCoGe", "space_group": "Pnma", "property": "magnetic ordering temperature, exchange couplings and magnons", "method": {"name": "r²SCAN linear response, with a classical Monte Carlo", "program": "Our DFT code and UppASD 6.0.2"}, "notes": ["The spins are turned slightly, with all the electrons free to relax, and the energy is mapped on E = −Σ J e·e over pairs of unit vectors, so a positive J favours parallel spins.", "The model leaves out anisotropy, which can hold a collinear order against a small gain.", "The Curie–Weiss temperature is much rougher than an ordering temperature, and can have the wrong sign where couplings compete.", "A coupling's neighbours are the number of such pairs that an atom of its first site has, on average.", "The remaining notes are on the crystal's structure and ground state.", "A real form can lie above another if it is made at high pressure or temperature. DFT can also misrank two forms, as r²SCAN puts rutile above anatase, and hcp Co above bcc.", "Ho is calculated as trivalent, with its 4f electrons held in the core, so their moment and levels are left out. Its PAW file is pslibrary's, regenerated with an added f projector that was set by agreement with VASP.", "r²SCAN puts the magnetic metals Cr, Fe and Co too low in energy beside many of their compounds, so one that has been made can seem unstable, most of all where that element is among its competing phases.", "A non-collinear magnetic order, of which none was calculated, may be lower.", "r²SCAN can give a metal moments that are too large, or that the real one lacks, and can choose the wrong order."], "caution": "Some of these results are doubtful; see the notes after them.", "values": {"neel_temperature_without_4f_moments_K": null, "mean_field_temperature_without_4f_moments_K": null, "curie_weiss_temperature_without_4f_moments_K": -172, "model_keeps_the_order": false, "magnon_bandwidth_meV": null, "mean_spins_with_what_they_induce_μB": {"Co": 1.12}, "chief_couplings": [{"pair": "Co–Co", "distance_Å": 3.21, "neighbours": 2, "spins": "parallel", "J_meV": 26.1}, {"pair": "Co–Co", "distance_Å": 4.26, "neighbours": 2, "spins": "parallel", "J_meV": -22.7}, {"pair": "Co–Co", "distance_Å": 4.31, "neighbours": 4, "spins": "opposed", "J_meV": -12.1}, {"pair": "Co–Co", "distance_Å": 4.31, "neighbours": 2, "spins": "opposed", "J_meV": -3.1}, {"pair": "Co–Co", "distance_Å": 5.27, "neighbours": 2, "spins": "parallel", "J_meV": 1.2}, {"pair": "Co–Co", "distance_Å": 6.06, "neighbours": 4, "spins": "opposed", "J_meV": -2.0}, {"pair": "Co–Co", "distance_Å": 6.92, "neighbours": 2, "spins": "parallel", "J_meV": 1.4}, {"pair": "Co–Co", "distance_Å": 8.0, "neighbours": 4, "spins": "parallel", "J_meV": -1.0}]}, "structure": {"cell": {"a": 6.918, "b": 4.258, "c": 7.064}, "sites": [["Ho", "4c", 0.0178, 0.25, 0.2016], ["Co", "4c", 0.3416, 0.25, 0.9315], ["Ge", "4c", 0.2028, 0.25, 0.6021]], "relaxed_in": "r²SCAN", "starting_structure": "a calculated one from the Materials Project"}, "measured": ["The measured Curie temperature of its Ho atoms is 7.6 K, by magnetisation measurements, on a polycrystal (Zhang et al., RSC Advances, 2016). The calculation holds the 4f electrons of Ho in the core, and so leaves out their moments."], "ground_state": {"method": "r²SCAN", "program": "our DFT code", "energy_above_hull_meV_per_atom": 10, "magnetic_order_without_4f_moments": "antiferromagnetic"}, "notes_on_the_results": {"notes": ["In this calculation it is a metal. The 4f spins of Ho are left out, since those electrons are held in the core. So these results are for the other spins alone. In the real crystal the 4f spins couple to those, which can change the order, its temperature and its magnons, most where the other spins' own couplings are weak.", "All of one atom's couplings add up to: Co +77.7 meV. In such a sum each counts as positive where it favours this order. The model fades them out between 12 and 24 Å, and each sum is of the faded ones, though the chief couplings are given whole. In the model, parallel spins lie 61 meV per spin above this order, with the structure held.", "Cooled in UppASD, the model ends in a spiral or canted state, 3.5 meV per spin below this order. That gain is 8.2% of the cooled state's energy. In that state the Co–Co pairs at 3.21 Å that are parallel in this order have a mean cosine of +0.77, and the Co–Co pairs at 4.26 Å that are parallel in this order have a mean cosine of +0.17.", "In a classical Monte Carlo (UppASD) the cooled state orders at 183 K, against 327 K in mean field. Since that state isn't the collinear order that was calculated, neither of its temperatures is given as a value. Couplings from small turns may not hold so far from the calculated order, so they suggest only that turning some spins would lower it. Moments this small change their size as they turn, which the model leaves out, so the temperatures may be wrong by a factor of two or more.", "The response is on a k-mesh of 432 points, with a smearing of 0.1 eV.", "A metal's distant couplings converge slowly. In our test on 142 metals of up to 16 atoms, by the force theorem, a k-mesh 1.5 times as fine, with the couplings faded out by 36 Å, changed the mean-field temperature by a median 1%. It changed those stiffnesses and magnon speeds that we would give as values by a median 3%, and one in ten by over 14%, and it reversed the order's stability against small turns in 9 of the metals.", "The remaining notes are on the crystal's structure and ground state.", "The crystal lies 10 meV per atom above another structure of this formula, one built by analogy with a form of CeCoGe, in space group P4/nmm."]}, "run_times": {"this_property": ["Our DFT code, r²SCAN single point (12 atoms, 72 k-points, spin-polarised, light settings): 20 s on 4 vCPUs (AMD EPYC).", "Our DFT code, r²SCAN single point with exchange couplings (12 atoms, 432 k-points, spin-polarised): 12 min on 16 vCPUs (Intel Xeon).", "UppASD, classical Heisenberg Monte Carlo temperature scan with the model's ground state (4 spins and 2,228 couplings per cell, supercells of some thousands of spins): 6.7 min on 2 vCPUs (AMD EPYC).", "Together these used 3.3 vCPU-hours."]}}